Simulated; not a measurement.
{"formula": "Mn4Pd3Au8", "space_group": "P4/mmm", "property": "magnetic ground state among collinear orders", "method": {"name": "r²SCAN", "program": "dft", "known_error": "On metals of V to Ni other than oxides and halides in our tests, it told rightly whether a magnet has a net moment or is an antiferromagnet in 82 of 96, made strong magnets' net moments 14% too large on average, and gave moments to 13 of 22 that have no magnetic order. Its competing phases and elements may have used any of our builds. Put on one zero, their energies agreed within 0.13 meV per atom in nine of ten, but about one magnetic run in fifty ended in another state."}, "notes": ["The moments are spins alone, and a site's is that within a sphere whose radius is about 0.4 of its atom's shortest bond.", "A label such as Mn1 counts that element's sites, in the structure's order.", "The values with spin–orbit coupling rest on a further run, with no atom moved and the spins started along c. All the others leave it out.", "Moments that are too large can reverse the polarisation's sign, as they do in iron.", "In our tests r²SCAN made most magnetic metals' net moments too large, a few by over half. A weak moment can be several times too large, and even a large one may not be real."], "caution": "Some of these results are doubtful; see the notes after them.", "structure": {"cell": {"a": 5.589, "c": 8.127}, "sites": [["Mn", "1a", 0, 0, 0], ["Mn", "1c", 0.5, 0.5, 0], ["Mn", "2e", 0, 0.5, 0.5], ["Pd", "1b", 0, 0, 0.5], ["Pd", "2f", 0, 0.5, 0], ["Au", "8r", 0.2525, 0.2525, 0.2542]], "relaxed_in": "r²SCAN", "starting_structure": "a calculated one from the Alexandria database"}, "values": {"magnetic_order": "ferromagnetic", "kind_of_order_is_decided_in_this_method": false, "net_moment_μB_per_formula_unit": 18.26, "magnetisation_T": 0.84, "site_moments_μB": {"Mn1": 4.33, "Mn2": 4.26, "Mn3": 4.28, "Pd1": 0.13, "Pd2": 0.1, "Au": 0.07}, "spin_polarisation_at_fermi_level_percent": -16, "with_spin_orbit": {"sizes_of_spin_moments_μB": {"Mn": 4.29}, "net_spin_moment_μB_per_formula_unit": 18.36}, "without_it_on_the_same_k_points": {"sizes_of_spin_moments_μB": {"Mn": 4.29}, "net_spin_moment_μB_per_formula_unit": 18.34}, "list_of_orders_from_another_structure_or_filling": [{"order": "spins opposed in half of the Mn–Mn pairs at 4.48 Å and none at 6.33 Å", "energy_meV_per_magnetic_atom": -17.0}, {"order": "spins opposed in 2/3 of the Mn–Mn pairs at 4.48 Å and none at 6.33 Å", "energy_meV_per_magnetic_atom": -9.9}, {"order": "parallel spins", "energy_meV_per_magnetic_atom": 0}, {"order": "spins opposed in half of the Mn–Mn pairs at 4.48 Å and all at 6.33 Å", "energy_meV_per_magnetic_atom": 2.0}]}, "ground_state": {"method": "r²SCAN", "program": "dft", "energy_above_hull_meV_per_atom": 52}, "notes_on_the_results": {"notes": ["By their coarse meshes of k-points, the list's energies can be several meV off.", "The runs in the list of orders had another structure, spin state or filling of the orbitals than the ground state, so their energies don't measure the coupling of its spins.", "The polarisation is averaged over about 0.1 eV, and is negative since it favours the minority spin.", "The crystal's relaxation moved far from the starting structure.", "The crystal's relaxation began in space group Pm-3m with 15 atoms in the primitive cell, and didn't keep that symmetry.", "The magnetic order is undecided, since an order that lay near or below parallel spins in rougher runs has no final run on this structure. The values are for the lowest that has one.", "This is the lowest state found from five collinear starts. The list's distances and energies, per Mn, are from rougher runs with fewer k-points, on the structure to which parallel spins first relaxed. With the two compared states relaxed and with the full k-points, the best other state (spins opposed in 2/3 of the pairs at 4.48 Å and none at 6.33 Å) lies 6.3 meV per Mn higher. The list leaves out further states, from +30 up.", "Parallel spins gain 142 meV per Mn by a distortion that changes the crystal's symmetry, to which an opposed order led.", "Another order, which lay 2.0 meV per Mn above parallel spins in the rougher runs, has no final run on this state's structure. So their lead may be smaller."]}}